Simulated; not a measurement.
{"formula": "Rb2BaAs2O6", "space_group": "C2/m", "property": "band gap", "method": {"name": "HSE06, without phonons or spin–orbit coupling, but for the values that name the coupling", "program": "dft", "known_error": "In our tests on crystals other than halides to which it gave 4 to 6 eV, HSE06 missed 14 measured band gaps by 0.4 eV on average, nearly always too narrow, and 28 edges of absorption by as much, either way."}, "notes": ["Coordinates of k are in the reciprocal axes of the conventional cell."], "structure": {"cell": {"a": 10.965, "b": 6.332, "c": 7.517, "beta": 123.44}, "sites": [["Rb", "4i", 0.2086, 0, 0.6921], ["Ba", "2a", 0, 0, 0], ["As", "4i", 0.4666, 0, 0.3163], ["O", "4i", 0.2831, 0, 0.1528], ["O", "8j", 0.0415, 0.2791, 0.2893]], "relaxed_in": "r²SCAN", "starting_structure": "a calculated one from the Alexandria database"}, "values": {"band_gap_eV": 5.24, "gap_type": "direct", "valence_top_at": "zone-boundary point k = (0, 0, 0.5)", "conduction_bottom_at": "zone-boundary point k = (0, 0, 0.5)", "least_direct_gap_eV": 5.24, "band_gap_with_spin_orbit_eV": 5.24}, "ground_state": {"method": "r²SCAN", "program": "dft", "energy_above_hull_meV_per_atom": 77, "band_gap_eV": 4.28, "magnetic_order": "none"}, "notes_on_the_results": {"notes": ["Spin–orbit coupling doesn't change the gap in r²SCAN on this structure, and so is taken not to change HSE06's."]}, "run_times": {"this_property": ["HSE06 single point with band energies (11 atoms, 3×3×3 k-mesh, bands at 6 k-points): 15 s on 16 vCPUs (Intel Xeon).", "r²SCAN+SOC single point with band energies (11 atoms, 45 k-points, with a search for the band edges over many further k-points): 31 s on 16 vCPUs (Intel Xeon).", "Together these used 12 vCPU-minutes.", "Of these, the runs added for a study of the band edges with spin–orbit coupling (methods run: r²SCAN+SOC) used 8.3 vCPU-minutes.", "A calculation may also rest on runs that weren't added for it."]}}